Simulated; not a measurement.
{"formula": "RbYSi2O6", "space_group": "C2/c", "property": "orbital make-up of the electronic states", "method": {"name": "r²SCAN, with Löwdin's projections of the states", "program": "our DFT code", "known_error": "In our tests on 61 crystals, our DFT code and VASP agreed within 0.05 eV on a centre and 1 point on a share nine times in ten, but another choice of orbitals often changes a share by 10 to 60% of itself, and typically moves a centre by 0.1 eV, or by 0.3 for an early metal's d and 0.7 for a metal's p."}, "notes": ["Our DFT code projects the states on free atoms' orbitals, made orthogonal by Löwdin's method, and our own script averages over energy, so counts and shares are approximate.", "A shell's centre is the mean energy of the middle 80% of its filled states, over all its element's atoms, and its marks are the means around their 10% and 90% points. Its count includes its share of the bonds, so a formally empty shell has one too.", "What a shell has below the lowest energy that is counted, as in the 2s bands of N, O and F, is left out, so its count can be short.", "Energies are from the valence-band top, and states are counted down to −12 eV, or −17 for Rb 4p. A shell may have gaps between its marks, so its centre is a mean and needn't be a level. Weight in a distant band can pull a mark far out, and the centre too.", "The shares of the highest filled and the lowest empty state are means over any states that are degenerate with them. Those within 0.3 eV can differ, since a flatter band nearby can outweigh that state.", "The d shell of Y is wide enough to take in part of the neighbours' states, so its weight in the filled states can be too high.", "These states are calculated without spin–orbit coupling, which would split Rb 4p.", "The remaining notes are on the crystal's structure and ground state.", "The gap in r²SCAN is typically 20 to 30% too narrow, by our tests."], "caution": "Some of these results are doubtful; see the notes after them.", "structure": {"cell": {"a": 10.26, "b": 9.922, "c": 5.44, "beta": 101.5}, "sites": [["Rb", "4e", 0, 0.1808, 0.25], ["Y", "4e", 0, 0.616, 0.25], ["Si", "8f", 0.2202, 0.0812, 0.7966], ["O", "8f", 0.1186, 0.4322, 0.1388], ["O", "8f", 0.1523, 0.2265, 0.7473], ["O", "8f", 0.168, 0.0084, 0.0354]], "relaxed_in": "r²SCAN", "starting_structure": "a calculated one from the Alexandria database"}, "values": {"filled_shells": {"Rb 4p": {"electrons_per_atom": 5.9, "centre_eV": -8.3, "lower_mark_eV": -8.4, "upper_mark_eV": -7.3}, "Y 4d": {"electrons_per_atom": 1.2, "centre_eV": -2.71, "lower_mark_eV": -5.2, "upper_mark_eV": -0.7}, "Si 3p": {"electrons_per_atom": 0.9, "centre_eV": -4.07, "lower_mark_eV": -6.9, "upper_mark_eV": -1.6}, "O 2p": {"electrons_per_atom": 5.1, "centre_eV": -2.2, "lower_mark_eV": -5.5, "upper_mark_eV": -0.4}}, "shares_within_0.3_eV_of_the_valence_band_top_percent": {"O 2p": 95, "Y 4d": 2, "Si 3p": 1, "the rest": 2}, "shares_within_0.3_eV_of_the_conduction_band_bottom_percent": {"Y 4d": 23, "O 2p": 3, "Si 3p": 1, "the rest": 73}, "shares_of_the_highest_filled_state_percent": {"O 2p": 96, "Y 4d": 3, "the rest": 1}, "shares_of_the_lowest_empty_state_percent": {"Y 4d": 13, "O 2p": 1, "the rest": 85}}, "ground_state": {"method": "r²SCAN", "program": "our DFT code", "energy_above_hull_meV_per_atom": 22, "magnetic_order": "none"}, "notes_on_the_results": {"notes": ["The highest energy at which Rb 4p holds most of the states is −8.10 eV, with no empty range between that and the next filled states.", "The rest of the states lies in shells that aren't named, such as most elements' outer s, or in no orbital, as between the atoms. At the conduction-band bottom it is so large that the named shells are a poor description. Most metals' empty p shells aren't projected on, so their neighbours' counts and shares take in part of that weight."]}, "run_times": {"this_property": ["Our DFT code, r²SCAN single point with density of states (20 atoms, 80 k-points, 704-point k-mesh for the density of states): 86 s on 16 vCPUs (Intel Xeon)."]}}